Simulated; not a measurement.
{"formula": "HgCd3Te4", "space_group": "P-4m2", "property": "pair of antisites", "of": {"defect": "Cd and Hg on each other's sites", "charge": 0}, "method": {"name": "r²SCAN+rVV10 supercell, relaxed in a fixed cell", "program": "dft", "known_error": "It wasn't checked against measurement; in our tests larger cells changed it by up to 0.52 eV, and may change it by more where the two atoms aren't neighbours or leave their sites."}, "notes": ["Two nearby atoms of unlike elements, from among Cd, Hg and Te, were exchanged in a supercell of 64 atoms that repeats every 13.0 Å, and all atoms were relaxed in the fixed cell.", "Only the neutral defect was calculated, though in a crystal with a gap a charged one may cost less.", "An element's sites are numbered in the order in which the structure lists them.", "The values leave out spin–orbit coupling.", "The remaining notes are on the crystal's structure and ground state.", "The ground state's two gaps alone don't show whether spin–orbit coupling has inverted the bands.", "Without spin–orbit coupling, a narrow gap in r²SCAN+rVV10 of a compound of Sb, Te, Hg or Tl can be too wide as well as too narrow.", "With spin–orbit coupling a gap in r²SCAN+rVV10 is usually too narrow, unless the bands are inverted, so it needn't be nearer the real one than the gap without."], "values": {"energy_to_exchange_two_nearby_atoms_eV": 0.0}, "structure": {"cell": {"a": 4.611, "c": 13.03}, "sites": [["Hg", "1a", 0, 0, 0], ["Cd", "1d", 0, 0, 0.5], ["Cd", "2f", 0.5, 0.5, 0.2501], ["Te", "2g", 0, 0.5, 0.1256], ["Te", "2g", 0, 0.5, 0.625]], "relaxed_in": "r²SCAN+rVV10", "starting_structure": "a calculated one from the Alexandria database"}, "ground_state": {"method": "r²SCAN+rVV10", "program": "dft", "energy_above_hull_meV_per_atom": 3, "magnetic_order": "none"}, "notes_on_the_results": {"notes": ["The cheapest pair is Cd2–Hg (4.61 Å), whose exchange takes 0.00 eV.", "The mean distance to the atoms that were nearest to each site goes from 2.82 to 2.83 Å with Hg on Cd2's site (4 Te) and from 2.83 to 2.82 Å with Cd on Hg's site (4 Te).", "The crystal's gap in r²SCAN+rVV10 is 0.71 eV, and the swap leaves no level deep in it, and no free electrons or holes.", "A learned potential (PET-OMat) gave DFT its first guesses, and found no other low minimum by pushing the atoms around this pair, leaving aside any in which it goes back. Also relaxed: Cd1–Hg (6.52 Å), 0.01 eV higher. Further pairs were relaxed only with that potential, which puts Hg–Te1 (2.83 Å), Cd2–Te1 (2.82 Å), Hg–Te2 (5.40 Å) and 3 more higher, though it can misrank them."]}, "run_times": {"this_property": ["The learned potential PET-OMat, relaxations of a supercell with an antisite pair (64 atoms, 8 defect positions): 61 s on 16 vCPUs (AMD EPYC).", "r²SCAN+rVV10 relaxation in a fixed cell, 3 runs (64 atoms, 9 k-points): from 53 s (2 steps) to 2.0 min (4 steps) on 16 vCPUs (AMD EPYC), summing to 4.1 min.", "r²SCAN+rVV10 single point, 6 runs (64 atoms): from 62 s (16 k-points) to 2.8 min (9 k-points, spin-polarised) on 16 vCPUs (AMD EPYC), summing to 11 min.", "r²SCAN+rVV10 single point (8 atoms, 72 k-points): 12 s on 4 vCPUs (AMD EPYC).", "Together these used 4.2 vCPU-hours.", "Its runs, timed or not, include those on the perfect crystal."]}}